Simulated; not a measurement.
{"reaction": "PdCp(allyl) + HF → Pd(allyl)F + CpH", "what": "Exchange of Cp in (allyl)(cyclopentadienyl)palladium with HF, in the gas", "ligands": {"Cp": "cyclopentadienyl", "allyl": "allyl"}, "about": "Each species is calculated as one uncharged molecule in vacuum, in its lowest form found, whatever its form in a real solid, liquid or vapour. Molecules are chosen to fill series, and some have never been made.", "series": ["Exchange of Cp in PdCp(allyl) with a co-reactant, in the gas"], "method": {"program": "The DFT code, in Gaussian basis sets, with all electrons and scalar relativity (X2C).", "structures": "Shapes, conformers and spins were searched with the learned potential OrbMol-v2. The lowest few of each spin were then relaxed in PBE0-D3(BJ), which also gave the harmonic vibrations. That used x2c-TZVPPall on C and H, and the energies' basis on other atoms.", "energies": "Single points on those structures, each with a search for lower electronic states, in x2c-TZVPPall (quadruple zeta from K on) with added diffuse functions, and with no counterpoise correction. Open shells are unrestricted, and so is a singlet where that lowers it. Each species has the spin that is lowest in ωB97M-V, which is the main method. ωB97M(2) is a double hybrid. Its second-order term can fail badly for a partly filled d shell, above all in the first row.", "CCSD(T)": "On restricted Hartree–Fock orbitals, in x2c-TZVPPall, plus MP2's change on going to x2c-QZVPPall with added diffuse functions. Hf to Hg instead have cc-pwCVTZ-PP and cc-pwCVQZ-PP, with core potentials. The valence is correlated, with any shells just under it, and the rest is frozen. It isn't extrapolated to a complete basis.", "thermal_terms": "An ideal gas at 1 bar, of rigid rotors with PBE0-D3(BJ)'s unscaled harmonic vibrations. The entropy of modes under about 100 cm⁻¹ is damped by Grimme's formula. Only one conformer counts, so entropies and free energies of floppy molecules are rough. All the methods share these terms, and the spin–orbit shift.", "charges_and_bond_orders": "Intrinsic charges and spin populations come from the DFT code's own form of intrinsic atomic orbitals, and bond orders are Wiberg–Mayer indices in similar orbitals.", "spin_orbit_coupling": "Its shift is that of self-consistent two-component PBE0, in a triple-zeta basis with spin–orbit core potentials on heavy atoms. A light degenerate radical has its first-order lowering instead, and a free F, Cl or Br atom has its hydride's shift plus that lowering (an atom's from the DFT code's built-in PBE atom)."}, "check_against_measurements": "This reaction counts as unchecked, as the check had too few cases like it. On 30 measured exchange enthalpies (nearly all the mean, per ligand, of replacing all of a centre's halides, methyls or hydrides with HF or water), ωB97M-V is off by a mean of 5 kJ/mol (11%), and passes the marks that were set beforehand.", "check_of_the_search": "Of 139 random reactions that were searched again, with 2.5 times the effort and other random starts, 0 of 263 species and 2 of 32 saddles came out over 4 kJ/mol lower. The largest fall in a barrier was 41 kJ/mol (13%). The reaction enthalpies moved by a mean of 0.1 kJ/mol (0.04%). That leaves out 1 whose repeat hadn't ended.", "products_less_reactants": {"enthalpy_at_298_K_kJ_per_mol": {"ωB97M-V": 102.5, "PBE0-D3(BJ)": 106.3, "r²SCAN-D4": 95.6, "ωB97M(2)": 121.5, "CCSD(T)": 117.6}, "agreement": "The 5 values agree on its sign. They span 26 kJ/mol, or 25% of ωB97M-V's.", "its_parts_kJ_per_mol": {"ωB97M-V electronic energy": 101.3, "spin–orbit shift": -0.1, "PBE0-D3(BJ) zero-point energy": 5.0, "heating to 298 K": -3.7}, "PBE0-D3(BJ)_entropy_at_298_K_J_per_mol_K": 42, "ωB97M-V_Gibbs_energy_at_1_bar_kJ_per_mol": {"298 K": 90, "500 K": 81, "700 K": 74}, "D3(BJ)_dispersion's_part_of_PBE0's_value_kJ_per_mol": 11.0}, "barrier": {"path": "One step, in the reactant's spin, in which one molecule of the co-reactant binds to the centre, and passes a hydrogen to the leaving ligand's donor atom. No other mechanism was searched, and one may be faster. Any complex of the two reactants isn't calculated here. Where a Lewis acid meets a base such as NH3 or H2O, the barrier from their complex can be higher by 100 kJ/mol or more.", "search": "It's the lowest found in 24 tries with the learned potential OrbMol-v2, refined in PBE0-D3(BJ). Only the potential's own saddle, which lies close by, was followed downhill to both sides.", "check_against_measurements": "This kind of step is unchecked, as the check had no such case. A check on 9 measured activation energies (of β-hydride elimination from alkyls of B, Al and Ga, and of the decay of SiH4, Si2H6 and GeH4) missed its marks, as only 5 gave a saddle in PBE0. With ωB97M-V added for such saddles, 9 of the same cases give one, and ωB97M-V is off by a mean of 10 kJ/mol (6.3%), and most on Si2H6, whose saddle lies under its products. Its changes between like molecules are 83% off, and too few are clear for a verdict.", "notes": ["In enthalpy the saddle lies below the separate products, so parting those takes more than this barrier."], "from_the_separate_reactants_to_the_saddle_without_tunnelling": {"enthalpy_at_298_K_kJ_per_mol": {"ωB97M-V": 40.2, "PBE0-D3(BJ)": 33.0, "r²SCAN-D4": 15.4, "ωB97M(2)": 54.9, "CCSD(T)": 57.6}, "agreement": "The 5 values agree on its sign. They span 42 kJ/mol, or 105% of ωB97M-V's.", "its_parts_kJ_per_mol": {"ωB97M-V electronic energy": 49.0, "spin–orbit shift": -0.1, "PBE0-D3(BJ) zero-point energy": -4.0, "heating to 298 K": -4.7}, "PBE0-D3(BJ)_entropy_at_298_K_J_per_mol_K": -139, "ωB97M-V_Gibbs_energy_at_1_bar_kJ_per_mol": {"298 K": 82, "500 K": 111, "700 K": 140}, "D3(BJ)_dispersion's_part_of_PBE0's_value_kJ_per_mol": -6.7}, "saddle_in_PBE0-D3(BJ)": {"imaginary_wavenumber_cm⁻¹": 878, "breaking": [{"bond": "F–H", "length_Å": 1.182, "order": 0.35}, {"bond": "Pd–C", "length_Å": 3.07, "order": 0.02}], "forming": [{"bond": "C–H", "length_Å": 1.368, "order": 0.41}, {"bond": "Pd–F", "length_Å": 2.101, "order": 0.21}], "moving_hydrogen's_intrinsic_charge_e": 0.36, "centre's_intrinsic_charge_e": 0.71, "atoms_Å": "Pd 0.000 0.000 0.000; C -2.315 -1.096 -1.692; C -2.050 -2.465 -1.331; C -0.699 -2.689 -1.350; C -0.050 -1.498 -1.806; C -1.039 -0.532 -2.058; H -3.254 -0.744 -2.101; H -2.802 -3.168 -1.000; H -0.195 -3.597 -1.050; H 0.984 -1.432 -2.111; H -0.896 0.405 -2.580; C 1.976 0.531 -0.338; C 1.786 0.348 1.053; C 0.779 1.096 1.666; H 1.907 1.528 -0.764; H 2.621 -0.155 -0.873; H 2.199 -0.523 1.550; H 0.565 2.108 1.338; H 0.433 0.833 2.657; F -2.002 -0.148 0.621; H -2.337 -0.613 -0.412"}}, "rates": {"method": "Transition-state theory for this one path, with no tunnelling or recrossing, for a free precursor molecule in 100 Pa of the co-reactant. It's capped where the step or its reverse would outrun the collisions of hard spheres 5 Å across. Where the two bind by over about 90 kJ/mol, most of the precursor can be held as their complex, and reacts more slowly than this. It's the forward rate alone, in the high-pressure limit, so a small molecule at a reactor's pressure can be far slower, and a surface far faster. The rates aren't checked against measurements, and an error of 10 kJ/mol changes one 8-fold at 300 °C. The methods share their entropies, whose error can be tenfold too, and isn't in the spread.", "200 °C": {"log10_of_the_rate_per_s": {"ωB97M-V": -2.4, "PBE0-D3(BJ)": -2.8, "r²SCAN-D4": -1.6, "ωB97M(2)": -4.4, "CCSD(T)": -4.0}, "spread_across_methods_in_powers_of_ten": 2.9, "in_ωB97M-V": {"set_by": "the products' parting", "ΔH_kJ_per_mol": 100, "log10_of_the_prefactor_of_exp(−ΔH/RT)_per_s": 8.7}}, "300 °C": {"log10_of_the_rate_per_s": {"ωB97M-V": -1.0, "PBE0-D3(BJ)": -0.8, "r²SCAN-D4": 0.2, "ωB97M(2)": -2.3, "CCSD(T)": -2.6}, "spread_across_methods_in_powers_of_ten": 2.8, "in_ωB97M-V": {"set_by": "the saddle", "ΔH_kJ_per_mol": 39, "log10_of_the_prefactor_of_exp(−ΔH/RT)_per_s": 2.6}}, "400 °C": {"log10_of_the_rate_per_s": {"ωB97M-V": -0.4, "PBE0-D3(BJ)": 0.2, "r²SCAN-D4": 1.4, "ωB97M(2)": -1.5, "CCSD(T)": -1.8}, "spread_across_methods_in_powers_of_ten": 3.2, "in_ωB97M-V": {"set_by": "the saddle", "ΔH_kJ_per_mol": 40, "log10_of_the_prefactor_of_exp(−ΔH/RT)_per_s": 2.7}}}, "species": [{"species": "PdCp(allyl)", "name": "(allyl)(cyclopentadienyl)palladium", "formula": "C8H10Pd", "spin": "singlet", "spins_tried": ["singlet", "triplet"], "starts_relaxed": {"by the learned potential": 38, "by DFT, until clearly higher": 3}, "in_PBE0-D3(BJ)": {"bonds_to_the_centre": [{"ligand": "Cp", "count": 1, "binds": "by 5 of its 5 possible donor atoms", "distances_Å": {"Pd–C": [2.273, 2.274, 2.287, 2.411, 2.414]}, "sum_of_those_bonds'_orders": 0.74, "ligand's_intrinsic_charge_e": -0.51}, {"ligand": "allyl", "count": 1, "binds": "by 3 of its 3 possible donor atoms", "distances_Å": {"Pd–C": [2.066, 2.117, 2.117]}, "sum_of_those_bonds'_orders": 1.34, "ligand's_intrinsic_charge_e": -0.2}], "angles_degrees": {"Cp–Pd–allyl": [175]}, "centre's_charge_e": {"intrinsic": 0.72, "Bader": 0.37}, "dipole_moment_D": 1.22, "highest_filled_level_eV": -5.47, "orbital_gap_eV": 4.35, "zero_point_energy_kJ_per_mol": 405.0, "entropy_at_298_K_J_per_mol_K": 392, "strongest_harmonic_infrared_bands_[cm⁻¹,km/mol]": [[283, 16], [567, 17], [784, 95], [1040, 33], [1399, 22]], "atoms_Å": "Pd 0.000 0.000 0.000; C -2.077 -0.311 -0.872; C -1.760 -1.613 -0.356; C -0.640 -2.080 -1.038; C -0.251 -1.075 -1.988; C -1.200 -0.026 -1.947; H -2.914 0.297 -0.563; H -2.281 -2.114 0.445; H -0.127 -3.014 -0.868; H 0.566 -1.159 -2.688; H -1.220 0.848 -2.577; C 1.998 0.525 0.461; C 1.187 0.497 1.616; C 0.067 1.357 1.624; H 2.177 1.463 -0.053; H 2.764 -0.231 0.332; H 1.295 -0.287 2.357; H 0.136 2.342 1.174; H -0.678 1.251 2.403"}}, {"species": "HF", "name": "hydrogen fluoride", "formula": "HF", "smiles": "F", "spin": "singlet"}, {"species": "Pd(allyl)F", "name": "(allyl)fluoropalladium", "formula": "C3H5FPd", "spin": "singlet", "spins_tried": ["singlet", "triplet"], "starts_relaxed": {"by the learned potential": 30, "by DFT, until clearly higher": 3}, "in_PBE0-D3(BJ)": {"bonds_to_the_centre": [{"ligand": "allyl", "count": 1, "binds": "by 3 of its 3 possible donor atoms", "distances_Å": {"Pd–C": [2.044, 2.065, 2.109]}, "sum_of_those_bonds'_orders": 1.55, "ligand's_intrinsic_charge_e": 0.0}, {"ligand": "F", "count": 1, "distances_Å": {"Pd–F": 1.927}, "bond_order": 0.41, "relaxed_force_constant_N_per_m": 295, "ligand's_intrinsic_charge_e": -0.7}], "angles_degrees": {"F–Pd–allyl": [155]}, "centre's_charge_e": {"intrinsic": 0.69, "Bader": 0.56}, "dipole_moment_D": 5.62, "highest_filled_level_eV": -7.17, "orbital_gap_eV": 4.7, "zero_point_energy_kJ_per_mol": 191.1, "entropy_at_298_K_J_per_mol_K": 334, "strongest_harmonic_infrared_bands_[cm⁻¹,km/mol]": [[440, 19], [543, 42], [570, 61], [969, 28], [998, 12]], "atoms_Å": "Pd 0.000 0.000 0.000; C -0.759 1.080 1.645; C -1.490 1.345 0.484; C -0.732 1.803 -0.627; H -1.217 0.518 2.450; H 0.087 1.701 1.922; H -2.500 0.972 0.357; H -1.174 1.791 -1.616; H 0.075 2.514 -0.483; F 1.073 -1.032 -1.223"}}, {"species": "CpH", "name": "cyclopentadiene", "formula": "C5H6", "smiles": "C1=CCC=C1", "spin": "singlet"}], "run_times": ["search over shapes, conformers and spins, with the learned potential OrbMol-v2, 4 runs (2 to 19 atoms): 10 to 121 s each on 4 vCPUs (AMD EPYC, Intel Xeon).", "PBE0-D3(BJ) relaxations and vibrations, in the DFT code (19 atoms): 261 s on 8 vCPUs (AMD EPYC).", "single points in four functionals, with PBE0's charges and bond orders, in the DFT code, 2 runs (19 to 21 atoms): 153 to 284 s each on 8 vCPUs (AMD EPYC).", "PBE0-D3(BJ) relaxations and vibrations, in the DFT code, 3 runs (2 to 11 atoms): 4 to 309 s each on 4 vCPUs (AMD EPYC).", "single points in four functionals, with PBE0's charges and bond orders, in the DFT code, 3 runs (2 to 11 atoms): 9 to 278 s each on 4 vCPUs (AMD EPYC).", "PBE0 single points without and with spin–orbit coupling, in the DFT code, 2 runs (19 to 21 atoms): 12 to 22 s each on 8 vCPUs (AMD EPYC).", "CCSD(T) in a triple-zeta basis, and MP2 in a quadruple-zeta one, in the DFT code (19 atoms): 344 s on 32 vCPUs (AMD EPYC).", "PBE0 single points without and with spin–orbit coupling, in the DFT code, 3 runs (2 to 11 atoms): 3 to 23 s each on 4 vCPUs (AMD EPYC).", "CCSD(T) in a triple-zeta basis, and MP2 in a quadruple-zeta one, in the DFT code (2 atoms): 3 s on 4 vCPUs (AMD EPYC).", "CCSD(T) in a triple-zeta basis, and MP2 in a quadruple-zeta one, in the DFT code (10 atoms): 52 s on 16 vCPUs (AMD EPYC).", "CCSD(T) in a triple-zeta basis, and MP2 in a quadruple-zeta one, in the DFT code (11 atoms): 24 s on 8 vCPUs (AMD EPYC).", "search for the saddle point, with the learned potential OrbMol-v2 (21 atoms): 461 s on 4 vCPUs (AMD EPYC).", "PBE0-D3(BJ) saddle search and vibrations, in the DFT code (21 atoms): 226 s on 8 vCPUs (AMD EPYC).", "CCSD(T) in a triple-zeta basis, and MP2 in a quadruple-zeta one, in the DFT code (21 atoms): 28 s on one H100."]}